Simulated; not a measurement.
{"formula": "BaIn2Ge2", "space_group": "Pnma", "property": "orbital make-up of the electronic states", "method": {"name": "r²SCAN, with Löwdin's projections of the states", "program": "our DFT code", "known_error": "In our tests on 61 crystals, our DFT code and VASP agreed within 0.05 eV on a centre and 1 point on a share nine times in ten, but another choice of orbitals often changes a share by 10 to 60% of itself, and typically moves a centre by 0.1 eV, or by 0.3 for an early metal's d and 0.7 for a metal's p."}, "notes": ["Our DFT code projects the states on free atoms' orbitals, made orthogonal by Löwdin's method, and our own script averages over energy, so counts and shares are approximate.", "A shell's centre is the mean energy of the middle 80% of its filled states, over all its element's atoms, and its marks are the means around their 10% and 90% points. Its count includes its share of the bonds, so a formally empty shell has one too.", "Energies are from the Fermi level, and states are counted down to −17 eV. A shell may have gaps between its marks, so its centre is a mean and needn't be a level. Weight in a distant band can pull a mark far out, and the centre too.", "Densities of states are of both spins, and are converged to about 5%, except beside narrow peaks and in dips. Those at the Fermi level are averaged over about 0.1 eV, so beside a steep edge they take in its tail.", "The rest of the states lies in shells that aren't named, such as most elements' outer s, or in no orbital, as between the atoms. Most metals' empty p shells aren't projected on, so their neighbours' counts and shares take in part of that weight.", "The empty d shell of Ba is projected on for the shares, and not for the counts.", "The d shell of Ba is wide enough to take in part of the neighbours' states, so its weight at the Fermi level can be too high.", "These states are calculated without spin–orbit coupling, which would split Ba 5p and In 5p."], "caution": "The crystal's structure or ground state is in some doubt; see the notes after the results.", "values": {"filled_shells": {"Ba 5p": {"electrons_per_atom": 6.0, "centre_eV": -14.66, "lower_mark_eV": -14.8, "upper_mark_eV": -14.4}, "In 5s": {"electrons_per_atom": 1.1, "centre_eV": -6.34, "lower_mark_eV": -10.2, "upper_mark_eV": -3.2}, "In 5p": {"electrons_per_atom": 2.0, "centre_eV": -4.05, "lower_mark_eV": -9.7, "upper_mark_eV": -1.3}, "Ge 4s": {"electrons_per_atom": 1.4, "centre_eV": -8.7, "lower_mark_eV": -10.6, "upper_mark_eV": -4.1}, "Ge 4p": {"electrons_per_atom": 3.2, "centre_eV": -2.81, "lower_mark_eV": -6.5, "upper_mark_eV": -0.9}}, "states_at_the_fermi_level_per_eV_per_atom": 0.088, "mean_states_per_eV_per_atom_in_ranges_from_the_fermi_level": {"−1.5 to 0 eV": 0.32, "−0.3 to 0 eV": 0.098, "0 to 0.3 eV": 0.09, "0 to 1.5 eV": 0.47}, "shares_at_the_fermi_level_percent": {"Ge 4p": 52, "In 5p": 15, "Ba 5d": 13, "In 5s": 9, "Ge 4s": 6, "the rest": 6}, "states_at_the_fermi_level_per_eV_per_atom_of_its_element": {"Ba 5d": 0.055, "In 5s": 0.02, "In 5p": 0.034, "Ge 4s": 0.012, "Ge 4p": 0.11}}, "structure": {"cell": {"a": 10.835, "b": 4.542, "c": 11.555}, "sites": [["Ba", "4c", 0.2479, 0.25, 0.1713], ["In", "4c", 0.3917, 0.25, 0.4482], ["In", "4c", 0.4538, 0.25, 0.8758], ["Ge", "4c", 0.0226, 0.25, 0.8459], ["Ge", "4c", 0.1433, 0.25, 0.4626]], "relaxed_in": "r²SCAN", "starting_structure": "a guess, made by putting other elements into another crystal's structure, and relaxing or resizing it with learned potentials"}, "ground_state": {"method": "r²SCAN", "program": "our DFT code", "energy_above_hull_meV_per_atom": 8, "magnetic_order": "none"}, "notes_on_the_results": {"notes": ["Within 1.5 eV of the Fermi level the density of states, per eV and atom and averaged over about 0.1 eV, is highest (0.85) at +0.90 eV. Within 1.5 eV of the Fermi level it is lowest (0.068) at +0.05 eV.", "The remaining notes are on the crystal's structure and ground state.", "Another structure of this formula, one from Alexandria in space group P-3m1, lies 8 meV per atom below the crystal."]}, "run_times": {"this_property": ["Our DFT code, r²SCAN single point with density of states, 2 runs (20 atoms, 96 k-points, 540-point k-mesh for the density of states): 3.1 min each on 16 vCPUs (Intel Xeon).", "Of these, the runs added for the analysis of the shells (methods run: r²SCAN) used 49 vCPU-minutes.", "Of these, the runs added for the analysis of the Fermi level (methods run: r²SCAN) used 50 vCPU-minutes.", "A calculation may also rest on runs that weren't added for it."]}}